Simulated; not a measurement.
{"formula": "TiMoGe4", "space_group": "Cmmm", "property": "electric field gradients and quadrupole couplings", "method": {"name": "r²SCAN", "program": "dft", "known_error": "In our tests on 74 crystals, 83 quadrupole couplings of various elements lay typically 10% from the measured ones, and within 25% four times in five, though small ones can be far off."}, "notes": ["The gradients are for atoms at rest. Vzz is the tensor's principal value of largest size. A coupling is the size of eQVzz/h, for the isotope's tabulated quadrupole moment Q (Stone, IAEA, INDC(NDS)-0833, 2021). A site's number counts its element's sites in the structure's order."], "caution": "Some of these results are doubtful; see the notes after them.", "structure": {"cell": {"a": 4.732, "b": 8.318, "c": 4.701}, "sites": [["Ti", "2a", 0, 0, 0], ["Mo", "2c", 0.5, 0, 0.5], ["Ge", "4i", 0, 0.3353, 0], ["Ge", "4j", 0, 0.1615, 0.5]], "relaxed_in": "r²SCAN", "starting_structure": "a calculated one from the Alexandria database"}, "values": {"sites": {"Ti": {"Vzz_1e21_V_per_m2": -0.58, "asymmetry": 0.11, "Vzz_axis": "along c", "isotope": "49Ti", "quadrupole_coupling_size_MHz": 3.49, "highest_NQR_line_MHz": 0.747}, "Mo": {"Vzz_1e21_V_per_m2": 1.47, "asymmetry": 0.46, "isotope": "95Mo", "quadrupole_coupling_size_MHz": 0.781, "highest_NQR_line_MHz": 0.226}, "Ge1": {"Vzz_1e21_V_per_m2": -0.87, "asymmetry": 0.55, "isotope": "73Ge", "quadrupole_coupling_size_MHz": 4.13, "highest_NQR_line_MHz": 0.671}, "Ge2": {"Vzz_1e21_V_per_m2": 1.83, "asymmetry": 0.32, "isotope": "73Ge", "quadrupole_coupling_size_MHz": 8.69, "highest_NQR_line_MHz": 1.44}}}, "ground_state": {"method": "r²SCAN", "program": "dft", "energy_above_hull_meV_per_atom": 123, "magnetic_order": "none"}, "notes_on_the_results": {"notes": ["At Mo, Ge1 and Ge2, a coarser mesh of k-points may change the gradient by up to a quarter, or by 0.04 × 10²¹ V/m² where it is small."]}, "run_times": {"this_property": ["r²SCAN single point with electric field gradients (6 atoms, 4,320 k-points): 13 s on 16 vCPUs (AMD EPYC).", "r²SCAN single point with electric field gradients (6 atoms, 2,000 k-points): 32 s on 4 vCPUs (Intel Xeon).", "Together these used 5.6 vCPU-minutes."]}}